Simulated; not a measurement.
{"formula": "Na3Li2Br3Cl2", "space_group": "I4/mmm", "property": "band gap", "method": {"name": "HSE06, without phonons or spin–orbit coupling, but for the values that name the coupling", "program": "dft"}, "notes": ["The change that spin–orbit coupling makes to the gap is from HSE06 made self-consistent with it."], "values": {"band_gap_eV": 5.53, "gap_type": "direct", "valence_top_at": "Γ", "conduction_bottom_at": "Γ", "least_direct_gap_eV": 5.53, "band_gap_with_spin_orbit_eV": 5.36, "least_direct_gap_with_spin_orbit_eV": 5.36}, "structure": {"cell": {"a": 4.218, "c": 26.703}, "sites": [["Na", "2a", 0, 0, 0], ["Na", "4e", 0, 0, 0.3928], ["Li", "4d", 0, 0.5, 0.25], ["Br", "2b", 0, 0, 0.5], ["Br", "4e", 0, 0, 0.1124], ["Cl", "4e", 0, 0, 0.288]], "relaxed_in": "r²SCAN+rVV10", "starting_structure": "a calculated one from the Alexandria database"}, "ground_state": {"method": "r²SCAN+rVV10", "program": "dft", "energy_above_hull_meV_per_atom": 50, "band_gap_eV": 4.99, "magnetic_order": "none"}, "notes_on_the_results": {"on_the_method": {"known_error": "In our tests on ten ionic halides to which it gave 4 to 6 eV, HSE06 was 1.1 to 2.6 eV narrower than the measured band gap."}}, "run_times": {"this_property": ["HSE06 single point with band energies (10 atoms, 25 k-points, bands at 4 k-points): 11 s on 16 vCPUs (Intel Xeon).", "r²SCAN+SOC single point with band energies (10 atoms, 25 k-points, with a search for the band edges over many further k-points): 6 s on 16 vCPUs (Intel Xeon).", "HSE06+SOC single point (10 atoms, 25 k-points): 47 s on 16 vCPUs (Intel Xeon).", "r²SCAN single point, 2 runs (10 atoms): 8 s (49 k-points) and 13 s (243 k-points) on 4 vCPUs (Intel Xeon).", "r²SCAN single point with band energies, 2 runs (10 atoms, 49 k-points): 7 s (bands at 3 k-points) and 11 s (bands at 33 k-points) on 4 vCPUs (Intel Xeon).", "Together these used 20 vCPU-minutes."]}}